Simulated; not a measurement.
{"formula": "Si3P4", "space_group": "P-43m", "property": "infrared spectrum", "method": {"name": "r²SCAN, from the harmonic vibrations at Γ and the Born charges", "program": "dft", "known_error": "In our tests of r²SCAN on 200 measured infrared and Raman lines of 41 crystals, half of the frequencies were within 1.6% and nine in ten within 7%, soft ones worst, but no intensity was compared with a measurement."}, "notes": ["By symmetry, the optical modes are A1 + E, seen in Raman spectra alone; 3T2, seen in both Raman and infrared spectra; and 2T1, seen in neither.", "Only a few kinds of bond are examined in naming a mode's motion, so it may also stretch others.", "The lines are at their harmonic, transverse frequencies. Stability away from Γ wasn't calculated. Intensities are areas, averaged over directions and for a mole of the formula as it's written. A relative one has the largest as 100, and is null where symmetry forbids the line. Only the main shares of the kinetic energy are given."], "values": {"infrared_active_lines": 3, "strongest_line_cm-1": 516, "its_intensity_km_per_mol": 1370, "total_intensity_km_per_mol": 2243, "highest_polar_longitudinal_frequency_cm-1": 532, "lines": [{"frequency_cm-1": 163, "symmetry": "T1", "relative_intensity": null, "raman_active": false, "kinetic_energy": "P 55%, Si 45%"}, {"frequency_cm-1": 199, "symmetry": "T2", "relative_intensity": 7, "raman_active": true, "kinetic_energy": "P 76%, Si 24%"}, {"frequency_cm-1": 312, "symmetry": "A1", "relative_intensity": null, "raman_active": true, "kinetic_energy": "P 100%"}, {"frequency_cm-1": 385, "symmetry": "E", "relative_intensity": null, "raman_active": true, "kinetic_energy": "P 100%"}, {"frequency_cm-1": 415, "symmetry": "T2", "relative_intensity": 56, "raman_active": true, "kinetic_energy": "Si 67%, P 33%", "motion": "stretches Si–P"}, {"frequency_cm-1": 441, "symmetry": "T1", "relative_intensity": null, "raman_active": false, "kinetic_energy": "Si 55%, P 45%", "motion": "stretches Si–P"}, {"frequency_cm-1": 516, "symmetry": "T2", "relative_intensity": 100, "raman_active": true, "kinetic_energy": "Si 69%, P 31%", "motion": "stretches Si–P"}]}, "structure": {"cell": {"a": 5.083}, "sites": [["Si", "3c", 0, 0.5, 0.5], ["P", "4e", 0.2274, 0.2274, 0.2274]], "relaxed_in": "r²SCAN", "starting_structure": "a calculated one from the Alexandria database"}, "ground_state": {"method": "r²SCAN", "program": "dft", "energy_above_hull_meV_per_atom": 31, "magnetic_order": "none"}, "notes_on_the_results": {"notes": ["The Born charges, as means over directions and each element's atoms, are 2.00 for Si and −1.50 for P. A line's dipole needn't follow from the mean Born charges, since their principal values run from 1.70 to 2.61 for Si and from −1.82 to −0.87 for P. A flat surface's strongest phonon polariton, at which the permittivity is −1, lies at 530 cm⁻¹.", "The remaining notes are on the crystal's structure and ground state.", "At its size, the gap in r²SCAN is typically 20 to 40% too narrow, by our tests, and can be under half the real one."]}, "run_times": {"this_property": ["r²SCAN DFPT Γ-point phonons, permittivity and Born charges with their ground state (7 atoms, 500 k-points, 14×14×14 k-mesh for the density and further k-points of its own for the field's response): 45 s on 16 vCPUs (AMD EPYC)."]}}